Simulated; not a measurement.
{"formula": "Na2LiNiCl6", "space_group": "P1", "property": "relaxed structure and formation energy", "method": {"name": "r²SCAN+U (U = 2.4 eV on Ni)", "program": "dft", "known_error": "On oxides and halides with a U in our tests, it missed measured formation enthalpies by 0.03 eV per atom and volumes by 1% on average. Its competing phases and elements may have used any of our builds. Put on one zero, their energies agreed within 0.13 meV per atom in nine of ten, but about one magnetic run in fifty ended in another state."}, "notes": ["A learned potential took the relaxation's first steps, and DFT finished it. No distortion of lower symmetry was looked for, except any that an order of spins or orbitals brings, so the crystal may be unstable against one.", "The hull is built from a list of measured and predicted phases of these elements, in the same method. Most of those were relaxed by a learned potential and then loosely by DFT, which in a few left the potential's cell as it was.", "The energies of the metals with a U, and of O₂, F₂ and Cl₂, each have a shift that is fitted to measured formation enthalpies.", "A label such as Na1 counts that element's sites, in the structure's order.", "The formation energy is relative to bcc Na, bcc Li, Ni's fitted energy and Cl₂'s fitted energy.", "Our list of phases has no other structure of this formula, so none was compared.", "In our tests on five chlorides and bromides, the gap in r²SCAN with a U was up to 1.5 eV too narrow.", "r²SCAN+U can choose the wrong magnetic order, or give one to a crystal that really has none."], "caution": "Some of these results are doubtful; see the notes after them.", "structure": {"cell": {"a": 6.497, "b": 6.612, "c": 6.678, "alpha": 63.4, "beta": 61.98, "gamma": 62.85}, "sites": [["Na", "1a", 0, 0, 0], ["Na", "1a", 0.4738, 0.5376, 0.4696], ["Li", "1a", 0.2336, 0.1963, 0.2668], ["Ni", "1a", 0.7803, 0.6313, 0.786], ["Cl", "1a", 0.034, 0.8869, 0.4335], ["Cl", "1a", 0.1195, 0.4059, 0.9006], ["Cl", "1a", 0.4525, 0.8543, 0.6626], ["Cl", "1a", 0.5497, 0.3603, 0.1371], ["Cl", "1a", 0.6529, 0.8639, 0.0121], ["Cl", "1a", 0.8967, 0.383, 0.5738]], "relaxed_in": "r²SCAN+U (U = 2.4 eV on Ni)", "before_relaxation": {"source": "a calculated one from the Alexandria database", "space_group": "P1", "cell": {"a": 6.536, "b": 6.704, "c": 6.791, "alpha": 63, "beta": 61.65, "gamma": 64.63}, "sites": [["Na", "1a", 0, 0, 0], ["Na", "1a", 0.4683, 0.5497, 0.4631], ["Li", "1a", 0.1973, 0.2301, 0.2666], ["Ni", "1a", 0.7781, 0.6267, 0.7903], ["Cl", "1a", 0.0408, 0.8896, 0.428], ["Cl", "1a", 0.1099, 0.411, 0.8958], ["Cl", "1a", 0.4609, 0.841, 0.675], ["Cl", "1a", 0.547, 0.3495, 0.1469], ["Cl", "1a", 0.6643, 0.85, 0.0051], ["Cl", "1a", 0.8816, 0.3903, 0.5832]]}}, "values": {"formation_energy_eV_per_atom": -1.455, "energy_above_hull_meV_per_atom": 104, "band_gap_eV": 0.36, "gap_is_direct": false, "least_direct_gap_eV": 0.41, "density_g_per_cm3": 2.5, "volume_Å3_per_atom": 21.52, "magnetic_order": "ferromagnetic", "kind_of_order_is_decided_in_this_method": false, "net_moment_μB_per_formula_unit": 1.0, "dimensions_of_bonding": 3, "is_polar": true, "nearest_neighbours_Å": {"Ni–Cl": 2.25, "Li–Cl": 2.38, "Na–Cl": 2.71}, "neighbours": {"Na1": "6 Cl at 2.74 to 2.96 Å", "Na2": "6 Cl at 2.71 to 2.90 Å", "Li": "6 Cl (4 at 2.38 to 2.49 and 2 at 2.95 to 3.06 Å) [LiCl₆ octahedron, uneven bonds, angles 80 to 107°]", "Ni": "6 Cl at 2.25 to 2.54 Å [NiCl₆ octahedron, uneven bonds]", "Cl1, Cl2, Cl4 and Cl6": "1 Li at 2.38 to 2.49 Å, 1 Ni at 2.28 to 2.54 Å and 2 Na at 2.71 to 2.96 Å", "Cl3 and Cl5": "1 Ni at 2.25 Å, 2 Na at 2.74 to 2.90 Å and 1 Li at 2.95 to 3.06 Å"}, "shortest_distances_of_other_pairs_Å": {"Na–Ni": 3.56, "Na–Li": 3.68}, "lowest_mixture_of_other_formulas": [{"formula": "NaCl", "space_group": "Fm-3m", "share_of_atoms": 0.4, "formation_energy_eV_per_atom": -2.086, "structure_is_from": "the Materials Project"}, {"formula": "NiCl2", "space_group": "R-3m", "share_of_atoms": 0.25, "formation_energy_eV_per_atom": -1.044, "structure_is_from": "the Materials Project"}, {"formula": "Li6NiCl8", "space_group": "Fm-3m", "share_of_atoms": 0.25, "formation_energy_eV_per_atom": -1.857, "structure_is_from": "the Materials Project"}, {"formula": "Cl2", "share_of_atoms": 0.1}], "energy_above_that_mixture_meV_per_atom": 104}, "notes_on_the_results": {"notes": ["Through its 6 Cl, Na1 shares a face with 1 Ni, edges with 3 Li, and corners with 6 Na (Na–Cl–Na 111 to 125°) and 3 Ni. Through its 6 Cl, Na2 shares a face with 1 Li, edges with 3 Ni, and corners with 6 Na (Na–Cl–Na 111 to 125°) and 3 Li. Through its 6 Cl, Li shares a face with 1 Na, edges with 3 Na, and corners with 3 Na and 6 Ni. Through its 6 Cl, Ni shares a face with 1 Na, edges with 3 Na, and corners with 3 Na and 6 Li.", "The magnetic order is undecided, since the lowest states are too close to rank with confidence.", "The gap depends on the order: in r²SCAN+U and on the same k-points, another state, with opposed spins and no net moment, has a gap that is 0.07 eV wider.", "Occupations of the d shells' natural orbitals, out of 1 for each spin, with U = 2.4 eV on Ni: Ni, majority 1.00 × 3, 0.99, 0.79 and minority 1.00 × 3, 0.33, 0.21.", "The electrons with a U may settle in several states, and this is the lowest that a search found in this cell.", "The band gap is indirect, from Γ to a point near k = (0.19, 0.58, 0.25). Both edges of the gap belong to the majority spin. The least direct gap within one spin lies at the zone-boundary point k = (0.5, 0, 0). Here k is in the reciprocal axes of the conventional cell."]}, "run_times": {"relaxation_and_ground_state": ["The learned potential PET-OMat, first guess at the structure, which DFT may not use (10 atoms): 9 s on 4 vCPUs (Intel Xeon).", "r²SCAN+U single point, 11 runs (10 atoms): from 17 s (3×3×3 k-mesh, spin-polarised, light settings) to 54 s (48 k-points, spin-polarised) on 4 vCPUs (Intel Xeon), summing to 7.2 min.", "r²SCAN+U single point, 13 runs (spin-polarised): from 7 s (20 atoms, 30 k-points, light settings) to 2.5 min (40 atoms, 64 k-points) on 16 vCPUs, summing to 6.7 min.", "r²SCAN+U search for the lowest filling of the orbitals, 2 runs (10 atoms, spin-polarised, light settings): 29 s (12 k-points) and 38 s (3×3×3 k-mesh) on 4 vCPUs (Intel Xeon).", "r²SCAN+U relaxation (10 atoms, 100 k-points, spin-polarised, 8 steps): 47 s on 16 vCPUs (Intel Xeon).", "r²SCAN+U single point with band energies, 2 runs (10 atoms, 256 k-points, spin-polarised): 21 s (bands at 59 k-points) and 52 s (bands at 323 k-points) on 16 vCPUs.", "Together these used 2.9 vCPU-hours."]}}